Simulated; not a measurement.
{"formula": "Zr3PdPtAuZn3", "space_group": "P-6", "property": "relaxed structure and formation energy", "method": {"name": "r²SCAN", "program": "dft", "known_error": "On alloys and other crystals with few anions or none in our tests, it missed measured formation enthalpies by 0.05 eV per atom and volumes by 1.5% on average. Its competing phases and elements may have used any of our builds. Put on one zero, their energies agreed within 0.13 meV per atom in nine of ten, but about one magnetic run in fifty ended in another state."}, "notes": ["A learned potential took the relaxation's first steps, and DFT finished it. No distortion of lower symmetry was looked for, except any that an order of spins or orbitals brings, so the crystal may be unstable against one.", "The values with spin–orbit coupling rest on a further run, with no atom moved. All the others leave it out.", "The hull is built from a list of measured and predicted phases of these elements, in the same method. Most of those were relaxed by a learned potential and then loosely by DFT, which in a few left the potential's cell as it was.", "In our tests the cohesive energies of 22 transition metals missed by 0.4 eV per atom on average, and a compound carries its elements' errors in proportion.", "The states at the Fermi level are averaged over about 0.1 eV.", "Our list of phases has no other structure of this formula, so none was compared."], "values": {"formation_energy_eV_per_atom": -0.692, "energy_above_hull_meV_per_atom": 7, "cohesive_energy_eV_per_atom": 4.55, "band_gap_eV": 0.0, "states_at_fermi_level_per_eV_per_atom": 0.65, "unenhanced_sommerfeld_coefficient_mJ_per_K2_per_mol_of_atoms": 1.53, "density_g_per_cm3": 10.17, "volume_Å3_per_atom": 17.56, "magnetic_order": "none", "formation_energy_with_spin_orbit_eV_per_atom": -0.702, "band_gap_with_spin_orbit_eV": 0.0, "states_at_fermi_level_with_spin_orbit_per_eV_per_atom": 0.62, "dimensions_of_bonding": 3, "is_polar": false, "nearest_neighbours_Å": {"Au–Zn": 2.63, "Pd–Zn": 2.65, "Pt–Zn": 2.68, "Zr–Pt": 2.8}, "neighbours": {"Zr": "2 Pt at 2.80 Å, 2 Pd at 2.83 Å, 1 Au at 2.91 Å, 6 Zn (2 at 2.94, 2 at 3.09 and 2 at 3.11 Å) and 2 Zr at 3.46 Å", "Pd": "3 Zn at 2.65 Å and 6 Zr at 2.83 Å", "Pt": "3 Zn at 2.68 Å and 6 Zr at 2.80 Å", "Au": "6 Zn at 2.63 Å and 3 Zr at 2.91 Å", "Zn": "2 Au at 2.63 Å, 1 Pd at 2.65 Å, 1 Pt at 2.68 Å and 6 Zr (2 at 2.94, 2 at 3.09 and 2 at 3.11 Å)"}, "shortest_distances_of_other_pairs_Å": {"Zn–Zn": 3.44, "Pd–Pd": 3.46, "Pt–Pt": 3.46, "Au–Au": 3.46}, "lowest_mixture_of_other_formulas": [{"formula": "ZrZn2", "space_group": "Fd-3m", "share_of_atoms": 0.25, "formation_energy_eV_per_atom": -0.374, "structure_is_from": "the Materials Project"}, {"formula": "ZrPdAu", "space_group": "I4mm", "share_of_atoms": 0.25, "formation_energy_eV_per_atom": -0.796, "structure_is_from": "OQMD"}, {"formula": "Zr3Pt2AuZn3", "space_group": "P-62m", "share_of_atoms": 0.25, "formation_energy_eV_per_atom": -0.802, "structure_is_from": "OQMD"}, {"formula": "Zr3PdPt2Zn3", "space_group": "P-62m", "share_of_atoms": 0.25, "formation_energy_eV_per_atom": -0.824, "structure_is_from": "OQMD"}], "energy_above_that_mixture_meV_per_atom": 7}, "structure": {"cell": {"a": 7.266, "c": 3.457}, "sites": [["Zr", "3j", 0.068, 0.3362, 0], ["Pd", "1b", 0, 0, 0.5], ["Pt", "1d", "1/3", "2/3", 0.5], ["Au", "1e", "2/3", "1/3", 0], ["Zn", "3k", 0.3914, 0.3299, 0.5]], "relaxed_in": "r²SCAN", "before_relaxation": {"source": "a calculated one from the Open Quantum Materials Database", "space_group": "P-6", "cell": {"a": 7.327, "c": 3.465}, "sites": [["Zr", "3j", 0.0678, 0.3373, 0], ["Pd", "1b", 0, 0, 0.5], ["Pt", "1d", "1/3", "2/3", 0.5], ["Au", "1e", "2/3", "1/3", 0], ["Zn", "3k", 0.3899, 0.3294, 0.5]]}}, "notes_on_the_results": {"notes": ["The formation energy is relative to ω-Zr (lower in r²SCAN than its usual form), fcc Pd (ferromagnetic in r²SCAN, unlike the real metal; the moments lower that metal by about 10 meV per Pd atom), fcc Pt, fcc Au and hcp Zn.", "No lower state came from starting with parallel or opposed spins."]}, "run_times": {"relaxation_and_ground_state": ["The learned potential PET-MAD, first guess at the structure, which DFT may not use (9 atoms): 12 s on 4 vCPUs (AMD EPYC).", "r²SCAN single point, 7 runs (9 atoms): from 10 s (250 k-points, light settings) to 22 s (686 k-points) on 4 vCPUs (AMD EPYC), summing to 1.9 min.", "r²SCAN single point, 5 runs (spin-polarised, light settings): from 10 s (18 atoms, 5×5×5 k-mesh) to 48 s (18 atoms, 180 k-points) on 16 vCPUs (AMD EPYC), summing to 2.5 min.", "r²SCAN relaxation (9 atoms, 275 k-points, 5 steps): 10 s on 16 vCPUs (AMD EPYC).", "r²SCAN single point with band energies (9 atoms, 396 k-points, bands at 176 k-points): 17 s on 16 vCPUs (AMD EPYC).", "r²SCAN single point with density of states (9 atoms, 144 k-points, 1,152-point k-mesh for the density of states): 25 s on 4 vCPUs (AMD EPYC).", "r²SCAN+SOC single point with density of states (9 atoms, 144 k-points, 1,152-point k-mesh for the density of states): 40 s on 16 vCPUs (AMD EPYC).", "Together these used 68 vCPU-minutes."]}}